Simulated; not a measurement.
{"formula": "VPdCu", "space_group": "P4/nmm", "property": "orbital make-up of the electronic states", "method": {"name": "r²SCAN, with Löwdin's projections of the states", "program": "our DFT code", "known_error": "In our tests on 61 crystals, our DFT code and VASP agreed within 0.05 eV on a centre and 1 point on a share nine times in ten, but another choice of orbitals often changes a share by 10 to 60% of itself, and typically moves a centre by 0.1 eV, or by 0.3 for an early metal's d and 0.7 for a metal's p."}, "notes": ["Our DFT code projects the states on free atoms' orbitals, made orthogonal by Löwdin's method, and our own script averages over energy, so counts and shares are approximate.", "A shell's centre is the mean energy of the middle 80% of its filled states, over all its element's atoms, and its marks are the means around their 10% and 90% points. Its count includes its share of the bonds, so a formally empty shell has one too.", "Energies are from the Fermi level, and states are counted down to −12 eV, or −17 for V 3d. A shell may have gaps between its marks, so its centre is a mean and needn't be a level. Weight in a distant band can pull a mark far out, and the centre too.", "Densities of states are of both spins, and are converged to about 5%, except beside narrow peaks and in dips. Those at the Fermi level are averaged over about 0.1 eV, so beside a steep edge they take in its tail.", "The rest of the states lies in shells that aren't named, such as most elements' outer s, or in no orbital, as between the atoms. Most metals' empty p shells aren't projected on, so their neighbours' counts and shares take in part of that weight.", "The remaining notes are on the crystal's structure and ground state.", "r²SCAN can give a metal moments that are too large, or that the real one lacks, and can choose the wrong order."], "caution": "The crystal's structure or ground state is in some doubt; see the notes after the results.", "structure": {"origin_choice": 2, "cell": {"a": 3.008, "c": 8.812}, "sites": [["V", "2c", 0.25, 0.25, 0.0821], ["Pd", "2c", 0.25, 0.25, 0.7462], ["Cu", "2c", 0.25, 0.25, 0.4312]], "relaxed_in": "r²SCAN", "starting_structure": "a calculated one from the Alexandria database"}, "values": {"filled_shells": {"V 3d": {"electrons_per_atom": 3.9, "centre_eV": -1.94, "lower_mark_eV": -4.4, "upper_mark_eV": -0.3}, "Pd 4d": {"electrons_per_atom": 9.3, "centre_eV": -3.72, "lower_mark_eV": -5.2, "upper_mark_eV": -1.5}, "Cu 3d": {"electrons_per_atom": 9.8, "centre_eV": -2.66, "lower_mark_eV": -4.4, "upper_mark_eV": -1.6}}, "states_at_the_fermi_level_per_eV_per_atom": 0.57, "mean_states_per_eV_per_atom_in_ranges_from_the_fermi_level": {"−1.5 to 0 eV": 0.83, "−0.3 to 0 eV": 0.7, "0 to 0.3 eV": 0.52, "0 to 1.5 eV": 0.87}, "shares_at_the_fermi_level_percent": {"V 3d": 57, "Pd 4d": 16, "Cu 3d": 5, "the rest": 21}, "states_at_the_fermi_level_per_eV_per_atom_of_its_element": {"V 3d": 0.97, "Pd 4d": 0.28, "Cu 3d": 0.091}}, "ground_state": {"method": "r²SCAN", "program": "our DFT code", "energy_above_hull_meV_per_atom": 43, "magnetic_order": "ferromagnetic", "kind_of_order_is_decided_in_this_method": false}, "notes_on_the_results": {"notes": ["Within 1.5 eV of the Fermi level the density of states, per eV and atom and averaged over about 0.1 eV, is highest (1.76) at the lower end of that range. Within 1.5 eV of the Fermi level it is lowest (0.49) at +0.25 eV.", "The remaining notes are on the crystal's structure and ground state.", "The magnetic order is undecided, since the lowest states are too close to rank with confidence."]}, "run_times": {"this_property": ["Our DFT code, r²SCAN single point with density of states (6 atoms, 576 k-points, 3,872-point k-mesh for the density of states, spin-polarised): 26 s on 16 vCPUs (AMD EPYC)."]}}